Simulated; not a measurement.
{"subject": "Diffusion of one Al adatom on Al(111) with W in a quarter of its top layer", "series": ["Adatoms on Al(111) with W in a quarter of its top layer, in which the adatom changes", "Al adatoms on Al(111), with a solute in a quarter of its top layer, in which the solute changes"], "substrate": "The cell has Al₆₀W₄ and one adatom, in 11.28 × 11.28 Å at 60°, and is 22.4 Å high. It was cut from the fcc crystal (a = 3.990 Å in r²SCAN+rVV10), with close-packed rows along x, and its lowest 32 atoms are held. The added element's arrangement is a chosen model, p(2×2), and wasn't compared with others, such as mixed, clustered or misfitted ones. The clean slab was relaxed in each semilocal method, also from one random shake, which found nothing lower by over 0.02 eV. No other reconstruction was tried, whatever the real face does.", "method": {"r²SCAN+rVV10": "Plane-wave PAW in our DFT code, with a cutoff of 450 eV (the middle of a smooth one), 3 × 3 k-points centred on Γ, Gaussian smearing of 0.15 eV extrapolated to zero, and a dipole correction. Sites and saddles were run without spin, unless a test of each found a lower magnetic state. Each site and saddle is converged to 0.03 eV/Å on DFT's own forces, and each saddle's DFT curvature along its path is negative or nearly zero, unless a doubt says otherwise. Forces had an SCF tolerance of 1e-6 eV an atom, which is looser than the default. Each energy had the default, and the program's search for lower electronic states.", "PBEsol": "Converged in the same way at its own lattice constant (+0.6%), with a cutoff of 420 eV. Its points began at r²SCAN+rVV10's, and it had no search of its own for other sites or paths.", "RPBE": "Converged in the same way at its own lattice constant (+1.9%), with a cutoff of 420 eV. Its points began at r²SCAN+rVV10's, and it had no search of its own for other sites or paths.", "search": "The learned potential PET-MAD-S v1.6.0, corrected to this case's 25 r²SCAN+rVV10 points, proposed the structures. From 9 unlike places it found 3 sites and traced 4 paths between sites, and 6 exchanges with one surface atom, of which DFT followed the lowest if it came within about 0.6 eV of the hops. Every energy here is DFT's, but which sites a saddle joins, and the stability of each point in other directions, rest on that corrected potential.", "left_out": "The energies have no zero-point or thermal part, and no spin–orbit coupling. The cell is neutral, and the surface has no defects but those named."}, "known_errors": ["No measurement on a strained, capped, alloyed or partly covered metal was compared. Against 87 measured barriers on flat faces, mostly of metals, r²SCAN+rVV10's median error is 26% (0.08 eV), more often too high than too low, which misses our mark of 20%. Between cases that share an adatom or a substrate and differ by over 0.1 eV, it has the right order in 169 of 186 pairs, with a mean error of 47% of the mean difference. The measurements have errors too, and those of different laboratories sometimes differ severalfold. On the 67 that all three have, the median errors are 25% in r²SCAN+rVV10, 26% in PBEsol and 19% in RPBE.", "Against 26 measured adsorption energies of metal atoms, nearly all on metals, r²SCAN+rVV10's median error is 26% (0.53 eV; always guessing the measured median gives 15%), and it binds too strongly in 21. That misses our mark of 10%.", "A harder search from other starts, begun on another potential, was made for 24 random cases of this sort. It changed none of 31 barriers by over 0.03 eV, and 2 more had a value in only one of the searches. Rearranged structures are only met by chance, and it met one over 0.1 eV below the usual search's lowest in 1 of those cases. In one its lowest site was 1.6 eV (20%) higher.", "In 15 random cases on flat metals, two more layers with a finer k-mesh and more vacuum changed barriers by a mean of 0.01 eV (2% of their mean size) and at most 0.03 eV, and adsorption energies by a mean of 0.04 eV (1% or less of their mean size) and at most 0.14 eV. In 1 case the larger cell gave no barrier. In one more the two cells' lowest sites were unlike structures, 2.8 eV apart.", "In 11 random cases on flat metals, a wider cell changed barriers by a mean of 0.01 eV (3% of their mean size) and at most 0.07 eV, and adsorption energies by a mean of 0.04 eV (1% of their mean size) and at most 0.11 eV. In one more the two cells' lowest sites were unlike structures, 1.1 eV apart."], "meanings": "An adsorption energy is from the clean slab and the free atom, and is negative where the atom binds. A barrier for hopping is the highest saddle on the lowest route that was found from the adatom's lowest site to a copy of it, less that site's energy. A structure counts as rearranged, and not as a site, if an atom of the slab has left its place, or if the adatom lies over 2 Å below where it would touch the slab from above (by covalent radii). In an exchange the adatom takes a surface atom's place, and that atom becomes the adatom. Its barrier also counts from the lowest site.", "energies_eV": {"barrier for hopping, in the easiest direction": {"r²SCAN+rVV10": 0.678, "PBEsol": 0.669, "RPBE": 0.594}, "barrier for exchange with a surface atom": {"r²SCAN+rVV10": 0.139, "PBEsol": 0.043, "RPBE": 0.023}, "adsorption energy": {"r²SCAN+rVV10": -3.026, "PBEsol": -3.163, "RPBE": -2.582}}, "agreement_between_methods": ["The barrier for hopping spans 0.084 eV among these 3 methods, or 13% of their mean size.", "The adsorption energy spans 0.581 eV among these 3 methods, or 20% of their mean size.", "Of the easiest hop and exchange, exchange is lower in r²SCAN+rVV10, PBEsol and RPBE.", "They agree on the sign of each energy that more than one of them gives."], "second_code": "r²SCAN+rVV10 single points in VASP, on our DFT code's structures in that functional, at 600 eV and with its own PAW datasets, put the barrier for hopping in the easiest direction at 0.672 eV. That is -0.006 eV (-1%) from our DFT code's, and VASP's largest force on a free atom is 0.03 eV/Å.", "rates_per_second": {"about": "At 25, 100, 250 and 400 °C, for crossing one copy of that saddle from the site that its barrier counts from, by transition-state theory with no tunnelling or recrossing. Every method takes r²SCAN+rVV10's prefactors, which treat the adatom alone, on a held slab, as a quantum harmonic oscillator. The prefactors haven't been checked against measurements, and an error of 0.1 eV in a barrier changes a rate 49-fold at 25 °C and 5.6-fold at 400 °C.", "hopping, in the easiest direction": {"prefactor": "4.1e12, 4.0e12, 4.0e12, 4.0e12 (from vibrations of 2.1, 3.8 and 8.1 THz at the site, and 2.8 and 5.9 THz across the saddle)", "r²SCAN+rVV10": "1.4e1, 2.8e3, 1.2e6, 3.3e7", "PBEsol": "2.0e1, 3.7e3, 1.4e6, 3.9e7", "RPBE": "3.7e2, 3.8e4, 7.5e6, 1.4e8", "fastest_over_slowest": "26, 14, 6.4, 4.3"}, "exchange with a surface atom": {"prefactor": "4.1e12, 4.0e12, 4.0e12, 4.0e12 (assumed to be that for hopping in the easiest direction, so these rates may be tenfold off or more)", "note": "The barrier is under 3 kT from 25 °C in PBEsol and RPBE, and from 400 °C in r²SCAN+rVV10. The motion is then no longer by separate hops, and the rate is only a scale.", "r²SCAN+rVV10": "1.8e10, 5.4e10, 1.8e11, 3.6e11", "PBEsol": "7.7e11, 1.1e12, 1.5e12, 1.9e12", "RPBE": "1.7e12, 2.0e12, 2.4e12, 2.7e12", "fastest_over_slowest": "91, 37, 13, 7.4"}}, "routes_in_r²SCAN+rVV10": {"barrier for hopping, in the easiest direction": "Routes of this height span the whole plane. On the corrected potential one of them has 3 moves, of 1.2, 1.2 and 3.5 Å, and advances by (2.8, 4.9) Å.", "barrier for exchange with a surface atom": "On the corrected potential the Al atom that is pushed out ends 3.8 Å from where the adatom was."}, "sites_and_saddles_in_r²SCAN+rVV10": {"lowest site": {"place": "0.4 Å from an hcp hollow (above an atom of the second layer)", "nearest_neighbours_A": "1 W at 2.53", "height_over_the_clean_slab's_outermost_atom_A": 1.96, "most_displaced_atom_of_the_slab": "W, by 0.10 Å", "adatom's_Hirshfeld_moment_muB": 0.0, "change_in_the_work_function_eV": 0.03, "atoms_around_the_adatom_A": "Al 0.00 0.00 0.00; W 1.11 0.63 -2.18; Al -1.83 0.62 -2.00; Al -0.37 -1.91 -2.00; Al -0.36 3.04 -1.99; Al 2.46 -1.85 -1.99; Al -3.19 -1.85 -1.95"}, "saddle of the hop": {"energy_over_the_lowest_site_eV": 0.678, "place": "an fcc hollow (above no atom of the second layer)", "nearest_neighbours_A": "1 Al at 2.74, 2 Al at 2.75", "height_over_the_clean_slab's_outermost_atom_A": 2.13, "most_displaced_atom_of_the_slab": "Al, by 0.07 Å", "adatom's_Hirshfeld_moment_muB": 0.0, "change_in_the_work_function_eV": 0.06, "adatom's_rough_share_of_the_motion_along_the_path": 0.83, "atoms_around_the_adatom_A": "Al 0.00 0.00 0.00; Al 1.44 -0.84 -2.18; Al -0.02 1.68 -2.17; Al -1.47 -0.83 -2.17; W 2.81 1.64 -2.41; W -0.02 -3.26 -2.41; W -2.84 1.64 -2.41"}, "saddle of the exchange": {"energy_over_the_lowest_site_eV": 0.139, "nearest_neighbours_A": "1 W at 2.52, 1 Al at 2.53", "height_over_the_clean_slab's_outermost_atom_A": 1.84, "most_displaced_atom_of_the_slab": "Al, by 0.84 Å", "adatom's_Hirshfeld_moment_muB": 0.0, "change_in_the_work_function_eV": 0.01, "adatom's_rough_share_of_the_motion_along_the_path": 0.07, "atoms_around_the_adatom_A": "Al 0.00 0.00 0.00; W 0.69 1.16 -2.13; Al -1.11 -1.95 -1.18; Al -2.19 0.87 -1.83; Al 1.83 -1.49 -1.84; Al -0.87 3.42 -1.88; Al 3.43 0.95 -1.84"}, "other site 1": {"energy_over_the_lowest_site_eV": 0.01, "place": "0.5 Å from an fcc hollow (above no atom of the second layer)", "nearest_neighbours_A": "1 W at 2.52", "height_over_the_clean_slab's_outermost_atom_A": 1.97, "most_displaced_atom_of_the_slab": "W, by 0.11 Å", "adatom's_Hirshfeld_moment_muB": 0.0, "change_in_the_work_function_eV": 0.02, "atoms_around_the_adatom_A": "Al 0.00 0.00 0.00; W -0.02 1.23 -2.20; Al 1.40 -1.35 -2.01; Al -1.43 -1.35 -2.01; Al 2.81 1.18 -1.98; Al -2.84 1.18 -1.98"}}, "clean_surface": {"work_function_eV": {"r²SCAN+rVV10": 4.23, "PBEsol": 4.22, "RPBE": 4.03}, "top_layer's_d_band_centre_from_the_Fermi_level_eV": {"r²SCAN+rVV10": {"W": -0.16}}}, "free_atom": {"moment_muB": {"r²SCAN+rVV10": 1.0, "PBEsol": 1.0, "RPBE": 1.0}}, "run_times": ["r²SCAN+rVV10 relaxation of a bulk metal in our DFT code (1 atoms): 7 s on 8 vCPUs (AMD EPYC).", "r²SCAN+rVV10 relaxation of a clean slab in our DFT code (64 atoms): 204 s on 16 vCPUs (AMD EPYC).", "search for sites and paths on the learned potential PET-MAD-S v1.6.0 (65 atoms): 195 s on 8 vCPUs (Intel Xeon).", "r²SCAN+rVV10 single points that steer the search in our DFT code, 5 runs (65 atoms): 8 to 17 s each on one H100.", "search for sites and paths on the learned potential PET-MAD-S v1.6.0, corrected to the DFT points so far, 5 runs (65 atoms): 519 to 955 s each on 8 vCPUs (AMD EPYC, Intel Xeon).", "r²SCAN+rVV10 points that settle a minimum, and its search for lower states, in our DFT code, 2 runs (65 atoms): 45 to 49 s each on one H100.", "r²SCAN+rVV10 points that settle a saddle, and its search for lower states, in our DFT code, 2 runs (65 atoms): 51 to 70 s each on one H100.", "r²SCAN+rVV10 single point of a clean slab, with the search for lower states, in our DFT code (64 atoms): 26 s on one H100.", "r²SCAN+rVV10 states of a free atom in our DFT code (1 atoms): 222 s on 8 vCPUs (AMD EPYC).", "r²SCAN+rVV10 single points for the adatom's vibrations in our DFT code, 2 runs (65 atoms): 14 to 15 s each on one H100.", "PBEsol relaxation of a bulk metal in our DFT code (1 atoms): 5 s on 8 vCPUs (AMD EPYC).", "PBEsol relaxation of a clean slab in our DFT code, 2 runs (64 atoms): 8 to 16 s each on one H100.", "PBEsol single point of a clean slab, with the search for lower states, in our DFT code (64 atoms): 17 s on one H100.", "PBEsol states of a free atom in our DFT code (1 atoms): 65 s on 8 vCPUs (AMD EPYC).", "PBEsol points that settle a minimum, and its search for lower states, in our DFT code, 2 runs (65 atoms): 26 to 28 s each on one H100.", "PBEsol points that settle a saddle, and its search for lower states, in our DFT code, 2 runs (65 atoms): 29 to 38 s each on one H100.", "RPBE relaxation of a bulk metal in our DFT code (1 atoms): 6 s on 8 vCPUs (AMD EPYC).", "RPBE relaxation of a clean slab in our DFT code, 2 runs (64 atoms): 8 to 15 s each on one H100.", "RPBE single point of a clean slab, with the search for lower states, in our DFT code (64 atoms): 15 s on one H100.", "RPBE states of a free atom in our DFT code (1 atoms): 41 s on 8 vCPUs (AMD EPYC).", "RPBE points that settle a minimum, and its search for lower states, in our DFT code, 2 runs (65 atoms): 20 to 25 s each on one H100.", "RPBE points that settle a saddle, and its search for lower states, in our DFT code, 2 runs (65 atoms): 24 to 30 s each on one H100."]}